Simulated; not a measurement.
{"formula": "TlPu3Br8", "space_group": "R-3m", "property": "magnetic ground state among collinear orders", "method": {"name": "r²SCAN+U (U = 1 eV on Pu)", "program": "dft", "known_error": "Our tests don't give its error for the magnetic order of a compound of Np or Pu, and it can choose the wrong order, or give one to a crystal that really has none."}, "notes": ["The moments are spins alone, and a site's is that within a sphere whose radius is about 0.4 of its atom's shortest bond.", "A label such as Br1 counts that element's sites, in the structure's order.", "The values with spin–orbit coupling rest on a further run, with no atom moved and the spins started along c. All the others leave it out. A small change in an actinide's spin doesn't show that the coupling matters little.", "The polarisation is averaged over about 0.1 eV.", "The moments on plutonium are the spins alone, without the orbital moment, which opposes the spin and is usually as large or larger. The real moments on plutonium, and their order, may be quite different, and in many such metals they vanish. With five 5f electrons plutonium's real moment is about 1 μB at most, and with six it is zero, so a larger spin here doesn't mean a larger real moment."], "caution": "Some of these results are doubtful; see the notes after them.", "structure": {"cell": {"a": 8.752, "c": 23.735}, "sites": [["Tl", "3a", 0, 0, 0], ["Pu", "9d", 0.5, 0, 0.5], ["Br", "6c", 0, 0, 0.2367], ["Br", "18h", 0.1598, 0.8402, 0.0974]], "relaxed_in": "r²SCAN+U (U = 1 eV on Pu)", "starting_structure": "a calculated one from the Alexandria database"}, "values": {"magnetic_order": "ferromagnetic", "kind_of_order_is_decided_in_this_method": false, "net_moment_μB_per_formula_unit": 17.0, "magnetisation_T": 0.38, "site_moments_μB": {"Pu": [5.36, 5.32], "Br1": -0.03}, "spin_polarisation_at_fermi_level_percent": 100, "whole_band_gap_of_the_insulating_spin_eV": 4.75, "with_spin_orbit": {"sizes_of_spin_moments_μB": {"Pu": 5.17}, "net_spin_moment_μB_per_formula_unit": 16.59}, "without_it_on_the_same_k_points": {"sizes_of_spin_moments_μB": {"Pu": 5.33}, "net_spin_moment_μB_per_formula_unit": 17.0}, "list_of_orders": [{"order": "spins opposed in none of the Pu–Pu pairs at 4.33 Å, none at 4.40 Å and all at 8.29 Å", "energy_meV_per_magnetic_atom": -0.1}, {"order": "parallel spins", "energy_meV_per_magnetic_atom": 0}, {"order": "spins opposed in none of the Pu–Pu pairs at 4.33 Å, half at 4.40 Å and half at 8.29 Å", "energy_meV_per_magnetic_atom": 4.4}, {"order": "spins opposed in none of the Pu–Pu pairs at 4.33 Å, half at 4.40 Å and all at 8.29 Å", "energy_meV_per_magnetic_atom": 4.4}, {"order": "spins opposed in all of the Pu–Pu pairs at 4.33 Å, half at 4.40 Å and all at 8.29 Å", "energy_meV_per_magnetic_atom": 26}]}, "ground_state": {"method": "r²SCAN+U", "program": "dft", "energy_above_hull_meV_per_atom": 44}, "notes_on_the_results": {"notes": ["By their coarse meshes of k-points, the list's energies can be several meV off.", "The magnetic order is undecided, since the lowest states are too close to rank with confidence. One of them has opposed spins and no net moment, and the values are for another.", "This is the lowest state found from 17 collinear starts. The list's distances and energies, per Pu, are from rougher runs with fewer k-points, on the structure relaxed from parallel spins. With the two compared states relaxed and with the full k-points, none of them lies lower. The list leaves out further states, from +10.1 up.", "An order of the f orbitals strains the crystal by up to 1.2% and shifts atoms by up to 0.05 Å, which is averaged out in the structure that is given.", "The electrons with a U may settle in several states, and this is the lowest that a search found in this cell. The orbitals with a U have less symmetry than the starting structure, and the atoms were free to follow. An order of f orbitals can distort a crystal far more here than it really does.", "The ground state's Fermi level lies about 0.3 eV below a gap of about 0.6 eV, with 1 hole between them for every 12 atoms. It is a half-metal, with its gap in the minority spin.", "The crystal comes out as a metal with its U, which suits insulators: a U favours moments, and an order of charges or orbitals that would open a gap can be missed."]}}